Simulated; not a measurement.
{"material": "amorphous SiO₂/largely crystalline HfO₂ with an oxide layer of 75% Po and 25% In", "family": "dipole layers between amorphous silica and largely crystalline hafnia", "design": {"dopant": "Po", "codopant": "In", "share": 25}, "added_cations_1e14_per_cm2": {"In": 1.81, "Po": 5.44}, "method": "Learned potentials made this structure. NEP89 quenched the two films, and PET-MAD relaxed them, and then, with every mass set to 25 u, melted the middle of the stack at 5000 K, held it at 3200 K for 4.5 ps, cooled it to 1400 K in 9 ps and then to 100 K, and relaxed it. r²SCAN at 500 eV (PAW, Γ point, dipole correction) then relaxed it for up to 12 steps, towards 0.12 eV/Å. Atoms tagged 0 stayed where the potentials put them, and those tagged 2 moved as one body. The undoped stacks' and crystalline oxides' values were calculated beforehand in the DFT code, with the same PAW files. A threshold shift is the vacuum step of a blank, which is the same stack with a layer of HfO₂, less this stack's.", "check_against_measurements": "This method missed its check: for six elements, differences between mean shifts were 0.32 V off, where 0.25 was allowed and predicting no change gives 0.44. That supports a large change's direction, and not its size. The other quantities are unchecked. No measured shift was compared for In. No measured shift was compared for Po.", "limits": "There is no silicon channel, gate metal or fixed charge, and the layer was put at the interface by hand. The potentials have no explicit long-range electrostatics. PET-MAD's energies favour large dipoles more than r²SCAN's do, so it probably exaggerates differences between layers. The slab's free faces can set its gap. The melt's height is fixed by an assumed volume for each oxide, which the added thickness mostly repeats.", "note": "This is one small glass. Its step scatters from glass to glass by 0.6 to 1.2 V, depending on the layer, so only the mean of many is a prediction. A state's shares are as the DFT code divides it among the atoms, and another division would give other shares.", "zero_of_the_shifts": "The blank only adds HfO₂ to HfO₂, which should shift nothing, yet its vacuum step lies 0.26 ± 0.05 V from that of the stack with no layer, for an unknown cause. So the zero of these shifts is unsure by about that much, and those from the blank were mostly more negative than the measured ones.", "threshold_shift_of_all_cells_V": {"mean": -0.716, "standard_error": 0.068, "cells": 125, "mean_from_the_stack_with_no_layer": -0.455}, "r2SCAN": {"vacuum_step_hafnia_less_silica_eV": -0.534, "slab_gap_eV": 2.901, "highest_filled_state_shares": {"Si": 0.0, "O": 0.95, "Hf": 0.05, "In": 0.0, "Po": 0.0}, "lowest_empty_state_shares": {"Si": 0.02, "O": 0.48, "Hf": 0.01, "In": 0.03, "Po": 0.46}, "threshold_shift_V": -0.318, "largest_force_left_eV_per_angstrom": 0.091, "dopants": {"In": {"effective_coordination_number": 5.72, "oxygen_bond_angstrom": 2.181, "share_of_its_oxygens_on_Si": 0.58, "share_of_its_oxygens_on_Hf": 0.42}, "Po": {"effective_coordination_number": 3.89, "oxygen_bond_angstrom": 2.101, "share_of_its_oxygens_on_Si": 0.35, "share_of_its_oxygens_on_Hf": 0.5}}, "Si_O_Si_bridges": 40, "oxygens_on_one_Si": 17, "O_O_bonds": 0}, "structure_from_the_learned_potentials": {"cell_angstrom": [10.5, 10.5, 29.0], "elements": "Si O Si O O O O O O Si O O O O Si Si O Si O Si O O O O Si O Si Si O O Si O O Si Si Si O O O Si O Si O O O Si Si Si Si O O O O O O O O O O O Si Si O O Si O O Si O O O O O O O Hf Hf O O Hf O O O Hf O O Hf O Hf O O Hf O Hf O O Hf Hf O O Hf O O Hf O O O O Hf Hf Hf O O O O O Hf O Hf O O O O O O O O Hf Hf O O O Hf Hf Hf O O O O O O Hf Hf O In O Po Po O Po O O O O O O Po O Po O In O O Po O O O", "tags": "00010100001101010001111001111001111101100101001000011001000111011110001111212111112121212121211111221211212122221112212222211211122122121222122211111111111111111111111", "positions_angstrom": [[9.522, 5.212, 6.269], [1.116, 10.161, 7.479], [8.882, 2.516, 6.262], [0.924, 3.146, 12.563], [2.77, 6.05, 5.436], [8.647, 4.352, 10.218], [8.828, 3.955, 5.485], [6.67, 3.954, 8.835], [2.35, 8.626, 5.554], [1.227, 9.735, 5.889], [7.214, 6.267, 11.418], [7.192, 8.837, 11.763], [7.623, 1.512, 5.995], [2.707, 7.505, 10.525], [9.323, 7.994, 6.208], [3.331, 4.613, 9.004], [2.025, 3.406, 5.174], [4.542, 7.228, 8.719], [2.175, 1.933, 7.224], [1.886, 1.752, 12.898], [0.208, 1.298, 9.035], [8.517, 4.168, 12.804], [0.51, 0.805, 12.267], [5.944, 7.46, 7.9], [6.15, 8.318, 6.52], [2.933, 1.884, 11.642], [7.337, 5.961, 16.336], [9.585, 7.979, 9.267], [2.887, 0.624, 9.347], [8.635, 5.38, 7.636], [1.447, 2.0, 5.767], [8.529, 1.348, 10.423], [5.284, 1.476, 10.477], [5.147, 4.108, 12.8], [6.842, 7.657, 10.668], [7.625, 4.715, 11.509], [1.71, 0.561, 5.046], [4.121, 3.245, 9.325], [5.312, 7.878, 10.123], [3.375, 7.465, 6.004], [9.518, 6.581, 5.426], [3.749, 0.896, 10.692], [7.717, 8.217, 6.101], [4.45, 5.727, 9.238], [3.365, 7.484, 7.63], [2.111, 4.739, 6.15], [1.491, 6.36, 10.668], [8.258, 4.146, 8.611], [6.875, 0.624, 7.161], [3.033, 4.495, 7.445], [9.944, 7.774, 7.714], [3.924, 9.894, 11.301], [3.627, 4.649, 15.262], [5.924, 9.937, 6.613], [8.842, 2.826, 7.86], [9.804, 9.536, 9.757], [4.935, 7.755, 5.549], [0.576, 4.932, 6.648], [10.242, 9.147, 5.52], [0.115, 7.053, 10.096], [9.234, 0.515, 9.229], [5.638, 2.656, 9.274], [5.98, 1.523, 8.153], [8.023, 7.712, 9.546], [3.174, 8.497, 11.77], [1.188, 5.936, 12.17], [6.221, 3.824, 11.509], [1.67, 0.915, 8.377], [10.326, 1.927, 5.89], [8.086, 10.448, 8.006], [1.978, 5.069, 9.777], [1.68, 8.822, 12.432], [2.758, 6.147, 17.917], [3.605, 4.493, 12.488], [1.458, 4.61, 23.949], [0.438, 2.146, 16.236], [8.463, 6.054, 22.419], [8.57, 6.105, 20.267], [0.575, 3.36, 19.376], [10.098, 7.406, 19.79], [8.376, 1.005, 20.329], [0.048, 9.339, 19.338], [6.706, 2.219, 21.943], [9.495, 4.328, 18.823], [1.451, 2.166, 23.886], [1.138, 8.313, 16.805], [3.206, 3.462, 23.525], [4.785, 2.4, 18.622], [6.708, 3.469, 23.53], [7.751, 3.57, 19.302], [4.961, 9.86, 23.946], [4.423, 10.478, 18.784], [10.205, 7.462, 21.928], [3.252, 7.158, 19.557], [10.334, 6.145, 18.201], [9.603, 3.536, 16.992], [6.584, 2.081, 19.692], [1.329, 9.974, 17.945], [6.711, 10.189, 22.132], [8.464, 9.866, 23.944], [6.713, 7.144, 19.594], [3.211, 4.933, 22.134], [9.777, 2.372, 14.666], [8.69, 10.408, 18.812], [10.207, 10.188, 22.122], [4.552, 0.157, 16.813], [3.206, 2.212, 21.938], [0.54, 4.792, 15.224], [4.961, 0.803, 22.424], [10.211, 8.715, 23.512], [1.458, 0.8, 22.411], [10.2, 2.216, 21.932], [4.066, 7.918, 12.934], [5.179, 0.686, 20.427], [6.074, 10.01, 14.386], [8.459, 2.174, 23.895], [4.961, 6.051, 22.422], [2.88, 9.059, 18.987], [3.212, 8.714, 23.516], [6.721, 7.467, 21.937], [3.214, 7.46, 21.933], [3.213, 10.185, 22.125], [4.955, 4.612, 23.954], [2.679, 0.466, 13.65], [6.885, 0.594, 18.281], [1.46, 7.418, 23.881], [4.154, 8.279, 15.807], [1.293, 6.317, 16.575], [9.008, 4.27, 15.038], [8.47, 7.423, 23.894], [6.71, 4.939, 22.14], [8.468, 0.504, 13.013], [8.459, 0.807, 22.417], [1.46, 6.046, 22.415], [1.938, 4.797, 13.634], [4.954, 2.169, 23.899], [7.172, 4.396, 15.879], [4.966, 7.419, 23.892], [8.46, 4.617, 23.95], [10.21, 4.933, 22.13], [4.945, 6.246, 20.233], [6.716, 8.716, 23.522], [10.206, 3.463, 23.521], [1.462, 9.86, 23.936], [9.49, 2.33, 12.176], [0.003, 9.4, 14.439], [2.7, 3.043, 19.083], [5.883, 9.114, 16.289], [6.311, 7.003, 15.626], [4.039, 2.703, 15.489], [1.668, 0.405, 16.142], [5.819, 5.336, 13.55], [2.211, 2.675, 14.408], [5.388, 8.54, 18.792], [10.124, 0.774, 17.599], [2.239, 6.63, 14.768], [6.505, 0.112, 12.553], [8.218, 8.506, 19.294], [2.142, 9.302, 14.729], [2.196, 3.024, 17.082], [4.5, 6.584, 14.515], [1.456, 6.6, 20.297], [7.144, 6.174, 17.939], [10.098, 9.476, 12.49], [2.471, 0.989, 19.028], [5.16, 2.673, 13.665], [8.86, 6.194, 15.777]]}, "structure_after_r2SCAN": {"cell_angstrom": [10.5, 10.5, 29.0], "elements": "Si O Si O O O O O O Si O O O O Si Si O Si O Si O O O O Si O Si Si O O Si O O Si Si Si O O O Si O Si O O O Si Si Si Si O O O O O O O O O O O Si Si O O Si O O Si O O O O O O O Hf Hf O O Hf O O O Hf O O Hf O Hf O O Hf O Hf O O Hf Hf O O Hf O O Hf O O O O Hf Hf Hf O O O O O Hf O Hf O O O O O O O O Hf Hf O O O Hf Hf Hf O O O O O O Hf Hf O In O Po Po O Po O O O O O O Po O Po O In O O Po O O O", "tags": "00010100001101010001111001111001111101100101001000011001000111011110001111212111112121212121211111221211212122221112212222211211122122121222122211111111111111111111111", "positions_angstrom": [[9.522, 5.212, 6.269], [1.116, 10.161, 7.479], [8.882, 2.516, 6.262], [0.958, 3.065, 12.493], [2.77, 6.05, 5.436], [8.672, 4.331, 10.197], [8.828, 3.955, 5.485], [6.67, 3.954, 8.835], [2.35, 8.626, 5.554], [1.227, 9.735, 5.889], [7.157, 6.184, 11.35], [7.169, 8.751, 11.775], [7.623, 1.512, 5.995], [2.718, 7.461, 10.468], [9.323, 7.994, 6.208], [3.343, 4.602, 8.997], [2.025, 3.406, 5.174], [4.542, 7.228, 8.719], [2.175, 1.933, 7.224], [1.918, 1.65, 12.835], [0.209, 1.288, 9.044], [8.509, 4.109, 12.753], [0.529, 0.715, 12.223], [5.944, 7.46, 7.9], [6.15, 8.318, 6.52], [2.942, 1.822, 11.573], [7.436, 6.092, 16.042], [9.577, 7.974, 9.261], [2.911, 0.572, 9.295], [8.635, 5.38, 7.636], [1.447, 2.0, 5.767], [8.517, 1.316, 10.432], [5.291, 1.431, 10.451], [5.152, 3.975, 12.712], [6.828, 7.606, 10.649], [7.616, 4.649, 11.462], [1.71, 0.561, 5.046], [4.131, 3.234, 9.325], [5.303, 7.874, 10.112], [3.375, 7.465, 6.004], [9.518, 6.581, 5.426], [3.768, 0.836, 10.64], [7.717, 8.217, 6.101], [4.461, 5.718, 9.222], [3.365, 7.484, 7.63], [2.111, 4.739, 6.15], [1.486, 6.335, 10.624], [8.258, 4.146, 8.611], [6.875, 0.624, 7.161], [3.033, 4.495, 7.445], [9.944, 7.774, 7.714], [3.947, 9.837, 11.241], [3.668, 4.579, 15.151], [5.924, 9.937, 6.613], [8.842, 2.826, 7.86], [9.791, 9.525, 9.762], [4.935, 7.755, 5.549], [0.576, 4.932, 6.648], [10.242, 9.147, 5.52], [0.112, 7.054, 10.091], [9.23, 0.503, 9.23], [5.65, 2.654, 9.288], [5.98, 1.523, 8.153], [8.022, 7.685, 9.543], [3.194, 8.448, 11.714], [1.177, 5.885, 12.118], [6.243, 3.699, 11.422], [1.67, 0.915, 8.377], [10.326, 1.927, 5.89], [8.086, 10.448, 8.006], [1.971, 5.046, 9.741], [1.701, 8.742, 12.377], [2.693, 6.054, 17.734], [3.622, 4.388, 12.38], [1.398, 4.579, 23.684], [0.499, 2.146, 16.062], [8.404, 6.024, 22.154], [8.507, 6.066, 19.996], [0.628, 3.334, 19.201], [10.029, 7.388, 19.564], [8.33, 0.99, 20.064], [0.007, 9.3, 19.113], [6.647, 2.188, 21.678], [9.509, 4.28, 18.691], [1.392, 2.135, 23.622], [1.176, 8.272, 16.651], [3.147, 3.431, 23.261], [4.766, 2.442, 18.333], [6.648, 3.438, 23.265], [7.724, 3.579, 19.077], [4.902, 9.829, 23.681], [4.38, 10.39, 18.579], [10.145, 7.431, 21.663], [3.17, 7.087, 19.362], [10.28, 6.084, 17.994], [9.591, 3.474, 16.86], [6.56, 2.067, 19.402], [1.305, 9.963, 17.784], [6.652, 10.158, 21.868], [8.404, 9.836, 23.679], [6.676, 7.149, 19.372], [3.152, 4.902, 21.869], [9.761, 2.299, 14.516], [8.671, 10.395, 18.569], [10.148, 10.157, 21.857], [4.49, 0.085, 16.602], [3.146, 2.181, 21.673], [0.604, 4.605, 15.143], [4.902, 0.772, 22.159], [10.151, 8.684, 23.247], [1.399, 0.769, 22.146], [10.14, 2.185, 21.667], [4.085, 7.866, 12.882], [5.129, 0.715, 20.153], [6.006, 10.0, 14.261], [8.4, 2.143, 23.63], [4.902, 6.02, 22.157], [2.858, 8.983, 18.783], [3.153, 8.683, 23.251], [6.662, 7.436, 21.672], [3.155, 7.429, 21.668], [3.153, 10.154, 21.86], [4.896, 4.581, 23.689], [2.712, 0.358, 13.549], [6.904, 0.605, 17.97], [1.401, 7.388, 23.616], [4.197, 8.09, 15.769], [1.24, 6.261, 16.417], [9.022, 4.209, 14.944], [8.411, 7.392, 23.629], [6.65, 4.908, 21.875], [8.49, 0.372, 12.982], [8.399, 0.776, 22.152], [1.4, 6.015, 22.15], [1.963, 4.71, 13.527], [4.894, 2.138, 23.634], [7.202, 4.503, 15.714], [4.906, 7.388, 23.627], [8.401, 4.586, 23.686], [10.15, 4.902, 21.865], [4.903, 6.223, 19.964], [6.656, 8.686, 23.257], [10.147, 3.432, 23.257], [1.402, 9.829, 23.672], [9.512, 2.245, 12.2], [0.062, 9.306, 14.392], [2.714, 2.98, 18.971], [5.882, 9.072, 16.126], [6.531, 7.139, 15.182], [4.058, 2.64, 15.444], [1.672, 0.37, 15.988], [5.839, 5.212, 13.432], [2.239, 2.566, 14.346], [5.414, 8.582, 18.576], [10.148, 0.78, 17.426], [2.218, 6.564, 14.629], [6.556, 0.064, 12.463], [8.181, 8.518, 19.145], [2.195, 9.213, 14.666], [2.259, 2.952, 16.96], [4.559, 6.488, 14.4], [1.378, 6.542, 20.057], [7.111, 6.399, 17.6], [10.152, 9.392, 12.475], [2.452, 0.936, 18.885], [5.17, 2.569, 13.599], [9.003, 6.195, 15.539]]}, "run_times": ["melt and quench of 2 cells with the learned potential PET-MAD, 64 runs (167 atoms): 2,156 to 4,934 s each on 4 vCPUs (AMD EPYC, Intel Xeon).", "r²SCAN relaxation, 125 runs (167 atoms): 555 to 2,486 s each on 16 vCPUs (AMD EPYC, Intel Xeon).", "HSE06 single point, 4 runs (167 atoms): 668 to 1,699 s each on 16 vCPUs (AMD EPYC, Intel Xeon)."]}